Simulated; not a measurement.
{"formula": "YCu8In3", "space_group": "R3m", "property": "electric field gradients and quadrupole couplings", "method": {"name": "r²SCAN", "program": "dft", "known_error": "In our tests on 74 crystals, 83 quadrupole couplings of various elements lay typically 10% from the measured ones, and within 25% four times in five, though small ones can be far off."}, "notes": ["The gradients are for atoms at rest. Vzz is the tensor's principal value of largest size. A coupling is the size of eQVzz/h, for the isotope's tabulated quadrupole moment Q (Stone, IAEA, INDC(NDS)-0833, 2021). A site's number counts its element's sites in the structure's order.", "Spin–orbit coupling is left out, which can move the gradients at and beside In. In our tests it moved some heavy elements' by next to nothing, and Bi's in Bi₂Se₃ by over half.", "At Y, In1 and In3, a coarser mesh of k-points may change the gradient by up to a quarter, or by 0.04 × 10²¹ V/m² where it is small."], "caution": "Some of these results are doubtful; see the notes after them.", "values": {"sites": {"Y": {"Vzz_1e21_V_per_m2": -2.5, "asymmetry": 0.0}, "Cu1": {"Vzz_1e21_V_per_m2": -5.84, "asymmetry": 0.0, "Vzz_axis": "along c", "isotope": "63Cu", "quadrupole_coupling_size_MHz": 31.1, "highest_NQR_line_MHz": 15.5}, "Cu2": {"Vzz_1e21_V_per_m2": -5.43, "asymmetry": 0.0, "Vzz_axis": "along c", "isotope": "63Cu", "quadrupole_coupling_size_MHz": 28.9, "highest_NQR_line_MHz": 14.4}, "Cu3": {"Vzz_1e21_V_per_m2": -6.01, "asymmetry": 0.05, "Vzz_axis": "at 33° to its shortest bond (to Cu)", "isotope": "63Cu", "quadrupole_coupling_size_MHz": 31.9, "highest_NQR_line_MHz": 16.0}, "Cu4": {"Vzz_1e21_V_per_m2": -5.33, "asymmetry": 0.05, "Vzz_axis": "at 30° to its shortest bond (to Cu)", "isotope": "63Cu", "quadrupole_coupling_size_MHz": 28.3, "highest_NQR_line_MHz": 14.2}, "In1": {"Vzz_1e21_V_per_m2": 7.88, "asymmetry": 0.0, "isotope": "115In", "quadrupole_coupling_size_MHz": 147, "highest_NQR_line_MHz": 24.5}, "In2": {"Vzz_1e21_V_per_m2": null}, "In3": {"Vzz_1e21_V_per_m2": -8.53, "asymmetry": 0.0, "isotope": "115In", "quadrupole_coupling_size_MHz": 159, "highest_NQR_line_MHz": 26.5}}}, "structure": {"cell": {"a": 5.024, "c": 24.829}, "sites": [["Y", "3a", 0, 0, 0], ["Cu", "3a", 0, 0, 0.1872], ["Cu", "3a", 0, 0, 0.6879], ["Cu", "9b", 0.1657, 0.8343, 0.772], ["Cu", "9b", 0.1675, 0.8325, 0.269], ["In", "3a", 0, 0, 0.3779], ["In", "3a", 0, 0, 0.4997], ["In", "3a", 0, 0, 0.8738]], "relaxed_in": "r²SCAN", "starting_structure": "a calculated one from the Alexandria database"}, "ground_state": {"method": "r²SCAN", "program": "dft", "energy_above_hull_meV_per_atom": 12, "magnetic_order": "none"}, "notes_on_the_results": {"notes": ["In 10²¹ V/m², Vzz comes out as +0.64 (asymmetry 0.00) at In2. That isn't given as a value, since it changes much with the k-points.", "By Löwdin's projections, Cu1's d orbitals hold 9.78 electrons, and dxy + dx²−y² − (dxz + dyz)/2 − dz² is 0.00, with z along the axis of Vzz; Cu2's d orbitals hold 9.74 electrons, and dxy + dx²−y² − (dxz + dyz)/2 − dz² is −0.01, with z along the axis of Vzz; Cu3's d orbitals hold 9.76 electrons, and dxy + dx²−y² − (dxz + dyz)/2 − dz² is −0.01, with z along the axis of Vzz. These counts move charge from anions to cations, so they compare only between sites with like neighbours, and to about 0.03 electron. A positive imbalance makes Vzz more positive, but uneven p orbitals, which aren't counted, often outweigh it."]}, "run_times": {"this_property": ["r²SCAN single point with electric field gradients (12 atoms, 1,323 k-points): 25 s on 16 vCPUs (AMD EPYC).", "r²SCAN single point with electric field gradients (12 atoms, 500 k-points): 50 s on 4 vCPUs (AMD EPYC).", "r²SCAN single point (12 atoms, 500 k-points): 52 s on 4 vCPUs (AMD EPYC).", "Together these used 13 vCPU-minutes."]}}